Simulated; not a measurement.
{"formula": "SiAsSe3", "space_group": "R-3", "property": "Seebeck coefficient against doping and temperature", "of": {"carriers": "electrons"}, "method": {"name": "Boltzmann equation at a constant relaxation time, on HSE06's bands with spin–orbit coupling, as our own script fitted them to its levels and r²SCAN's", "program": "The DFT code and BoltzTraP2 26.3.1", "known_error": "In our only tests with gaps over 1 eV in r²SCAN, on three oxides and TiCoSb, whose gaps reach 2.2 eV, it fell short of all 14 measured coefficients, typically by a third."}, "notes": ["BoltzTraP2 interpolated the bands from 474 k-points that symmetry leaves distinct, and misses further points near the edges by about 1 meV.", "Each mass is that of one parabolic band with as many electrons and the same conductivity or Seebeck coefficient.", "The values without an axis are for grains of all orientations side by side.", "While one sign of carrier conducts, the coefficient depends on how the relaxation time changes with energy, and not on its length. The second set of values has scattering in proportion to the density of states, which in doped crystals missed measurements by more, nearly always falling short, and sometimes had the wrong sign.", "The highest power factor is sought among the dopings of 10¹⁷ to 10²¹ per cm³ that give the coefficient the carriers' own sign, and leave the Fermi level within 0.5 eV of the gap.", "Doping only moves the Fermi level in the static crystal's bands, which is crude at 10²¹ per cm³. Phonon drag and polarons are left out, and whether the crystal can be so doped or so heated isn't calculated.", "The remaining notes are on the crystal's structure and ground state.", "The gap in r²SCAN+rVV10 is typically 20 to 30% too narrow, by our tests."], "caution": "Some of these results are doubtful; see the notes after them.", "values": {"net_doping_per_cm3": [1e+18, 1e+19, 1e+20, 1e+21], "seebeck_coefficient_microvolt_per_K": {"300 K": [-564, -367, -183, -59], "600 K": [-663, -465, -271, -105], "900 K": [-716, -518, -321, -138]}, "seebeck_coefficient_with_scattering_by_density_of_states_microvolt_per_K": {"300 K": [-497, -302, -124, -20], "600 K": [-593, -395, -203, -52], "900 K": [-650, -452, -256, -82]}, "seebeck_coefficient_by_axis_microvolt_per_K": {"a": {"300 K": [-564, -367, -184, -61], "600 K": [-664, -466, -273, -105], "900 K": [-717, -519, -323, -140]}, "c": {"300 K": [-563, -366, -182, -56], "600 K": [-659, -461, -268, -102], "900 K": [-712, -514, -317, -135]}}, "conductivity_over_relaxation_time_1e18_per_ohm_m_s": {"300 K": [0.053, 0.53, 5.1, 37], "600 K": [0.043, 0.43, 4.2, 33], "900 K": [0.035, 0.35, 3.4, 28]}, "conductivity_over_relaxation_time_by_axis_1e18_per_ohm_m_s": {"a": {"300 K": [0.057, 0.56, 5.4, 40], "600 K": [0.046, 0.46, 4.5, 36], "900 K": [0.038, 0.38, 3.7, 31]}, "c": {"300 K": [0.046, 0.46, 4.4, 30], "600 K": [0.037, 0.37, 3.6, 27], "900 K": [0.029, 0.29, 2.9, 23]}}, "undoped_seebeck_coefficient_microvolt_per_K": {"900 K": 38}, "undoped_seebeck_coefficient_with_scattering_by_density_of_states_microvolt_per_K": {"900 K": 610}, "undoped_seebeck_coefficient_by_axis_microvolt_per_K": {"a": {"900 K": -293}, "c": {"900 K": 436}}, "undoped_conductivity_over_relaxation_time_1e18_per_ohm_m_s": {"900 K": 0.00026}, "undoped_conductivity_over_relaxation_time_by_axis_1e18_per_ohm_m_s": {"a": {"900 K": 0.00021}, "c": {"900 K": 0.00035}}, "undoped_carriers_of_each_sign_per_cm3": {"900 K": 3400000000000000.0}, "fermi_level_above_the_conduction_band_bottom_eV": {"300 K": [-0.1, -0.04, 0.03, 0.16], "600 K": [-0.27, -0.15, -0.03, 0.14], "900 K": [-0.47, -0.29, -0.11, 0.11]}, "conductivity_mass_in_electron_masses": {"300 K": [0.53, 0.53, 0.56, 0.76], "600 K": [0.65, 0.65, 0.67, 0.86], "900 K": [0.81, 0.81, 0.83, 1.0]}, "seebeck_mass_in_electron_masses": {"300 K": [1.7, 1.7, 1.8, 2.0], "600 K": [1.9, 1.9, 1.9, 1.9], "900 K": [1.9, 1.9, 1.9, 1.8]}, "highest_power_factor_over_relaxation_time_1e10_W_per_m_K2_s": {"300 K": 18, "600 K": 42, "900 K": 57}, "doping_at_that_power_factor_per_cm3": {"300 K": 2e+20, "600 K": 4e+20, "900 K": 6e+20}, "seebeck_coefficient_at_that_power_factor_microvolt_per_K": {"300 K": -136, "600 K": -157, "900 K": -176}, "gap_of_these_bands_eV": 1.74}, "structure": {"cell": {"a": 6.425, "c": 21.658}, "sites": [["As", "6c", 0, 0, 0.1943], ["Si", "6c", 0, 0, 0.447], ["Se", "18f", -0.0115, 0.3287, 0.5893]], "relaxed_in": "r²SCAN+rVV10", "starting_structure": "a guess, made by putting other elements into a known structure and scaling its cell"}, "ground_state": {"method": "r²SCAN+rVV10", "program": "dft", "energy_above_hull_meV_per_atom": 66, "magnetic_order": "none"}, "notes_on_the_results": {"notes": ["The bands are r²SCAN's, corrected by a fit to HSE06's own levels at 34 k-points. Near the edges the fit misses a point that is left out of it by about 3 meV, on average.", "The bands have a gap of 1.74 eV, against a gap of 1.37 eV in r²SCAN with spin–orbit coupling.", "Within 0.3 eV of their bottom, the conduction bands have minima at a point near k = (0.29, 0.25, 0.25) (6 valleys), at the zone-boundary point k = (0, 0, 1.5) (one valley, 0.13 eV higher) and at a point near k = (0.62, −0.35, 0.39) (6 valleys, 0.26 eV higher). Here k is in the reciprocal axes of the conventional cell. Valleys with a barrier of under 15 meV between them count as one.", "The undoped values hang on the gap, and the coefficient above all on the assumption that electrons and holes have the same relaxation time. At 900 K they hold only for a perfect crystal, since a real one's defects can outnumber so few carriers. At 900 K the coefficient can be tens of μV/K off, since the sums count no state over 18 kT from the Fermi level. At 300 and 600 K the gap is too wide for the sums to give them.", "The remaining notes are on the crystal's structure and ground state.", "The crystal's relaxation moved far from the starting structure."]}, "run_times": {"this_property": ["r²SCAN single point, 2 runs (10 atoms): 8 s (50 k-points) and 15 s (196 k-points) on 4 vCPUs (AMD EPYC).", "r²SCAN single point with band energies, 3 runs (10 atoms, 50 k-points): from 12 s (bands at 49 k-points) to 16 s (bands at 64 k-points) on 4 vCPUs (AMD EPYC), summing to 42 s.", "r²SCAN+SOC single point with band energies, 9 runs (10 atoms, 50 k-points): from 7 s (bands at 4 k-points) to 35 s (bands at 105 k-points) on 16 vCPUs (AMD EPYC), summing to 3.5 min.", "Gaussian-process model of a hybrid's correction to the bands, 3 runs: 2 to 3 s each on 4 vCPUs (AMD EPYC), summing to 7 s.", "HSE06+SOC single point with band energies, 2 runs (10 atoms, 16 k-points, light settings): 2.0 min (bands at 12 k-points) and 2.8 min (bands at 18 k-points) on 16 vCPUs (AMD EPYC).", "BoltzTraP2, band interpolation and Boltzmann transport (10 atoms, 8 bands, 474 irreducible k-points): 7 s on 4 vCPUs (AMD EPYC).", "BoltzTraP2, band interpolation and search for valleys (10 atoms, 8 bands, 474 irreducible k-points): 5 s on 4 vCPUs (AMD EPYC).", "Together these used 2.3 vCPU-hours."]}}